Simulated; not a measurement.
{"formula": "Sr4CoHfO8", "space_group": "Cmmm", "property": "surface energy and band edges", "of": {"face": "(1 0 1)", "termination": "Sr4CoHfO7, with O at 0.09 Å beneath it as cut"}, "method": {"name": "r²SCAN+U (U = 2.3 eV on Co) on a slab", "program": "dft"}, "notes": ["The cut breaks 24.3 Sr–O (2.67 to 2.77 Å), 2.0 Co–O (1.86 Å) and 2.0 Hf–O (2.03 Å) bonds per nm², for the two new faces together.", "In the slab, the orbitals that have a U started from the crystal's own filling. The free atoms were slightly shaken. The outer ions' other fillings weren't searched, and one may lie lower.", "The slab is bare and stoichiometric. A learned potential (PET-OMat) chose its cut and starting positions, from which r²SCAN+U relaxed it.", "The values leave out spin–orbit coupling.", "The remaining notes are on the crystal's structure and ground state.", "In our tests on oxides, the gap in r²SCAN with a U missed measured ones by 0.5 eV on average, and was about as often too wide as too narrow.", "r²SCAN+U can choose the wrong magnetic order, or give one to a crystal that really has none."], "caution": "Some of these results are doubtful; see the notes after them.", "structure": {"cell": {"a": 5.511, "b": 12.656, "c": 5.507}, "sites": [["Sr", "4i", 0, 0.3529, 0], ["Sr", "4j", 0, 0.1439, 0.5], ["Co", "2a", 0, 0, 0], ["Hf", "2c", 0.5, 0, 0.5], ["O", "4i", 0, 0.1541, 0], ["O", "4j", 0, 0.3354, 0.5], ["O", "8o", 0.2398, 0, 0.2382]], "relaxed_in": "r²SCAN+U (U = 2.3 eV on Co)", "starting_structure": "a guess, made by putting other elements into another crystal's structure, and relaxing or resizing it with learned potentials", "slab": {"atoms": 168, "thickness_A": 11.7, "surface_cell": {"a": 14.86, "b": 14.86, "gamma": 63.2}}}, "values": {"surface_energy_J_per_m2": null, "ionisation_energy_eV": null, "electron_affinity_eV": null}, "ground_state": {"method": "r²SCAN+U", "program": "dft", "energy_above_hull_meV_per_atom": 5, "magnetic_order": "antiferromagnetic"}, "notes_on_the_results": {"notes": ["The slab, or the cell that it's set against, may not have kept the crystal's state of spins and orbitals. So its figures are unreliable, and none is given as a value."], "on_the_method": {"known_error": "None applies, since it gives no value."}}, "run_times": {"this_property": ["The learned potential PET-OMat, first guess at the structure, which DFT may not use (28 atoms): 15 s on 4 vCPUs (AMD EPYC).", "The learned potential PET-OMat, screening and relaxations of candidate slabs, 5 runs: from 6 s (at most 96 atoms) to 6.6 min (at most 200 atoms, 6 faces) on 16 vCPUs (AMD EPYC), summing to 14 min.", "r²SCAN+U relaxation in a fixed cell, 8 runs (spin-polarised): from 57 s (28 atoms, 30 k-points, 6 steps) to 33 min (168 atoms, 4 k-points, cell with vacuum, 7 steps) on 16 vCPUs (AMD EPYC), summing to 48 min.", "r²SCAN+U single point, 10 runs (spin-polarised): from 14 s (28 atoms, 30 k-points) to 6.3 min (168 atoms, 4 k-points, cell with vacuum) on 16 vCPUs (AMD EPYC), summing to 17 min.", "r²SCAN+U single point with band energies (84 atoms, 8 k-points, bands at 22 k-points, spin-polarised, cell with vacuum): 4.2 min on 16 vCPUs (AMD EPYC).", "r²SCAN+U single point with band energies (28 atoms, 18 k-points, bands at 1 k-point, spin-polarised): 29 s on 4 vCPUs (AMD EPYC).", "HSE06 single point with band energies (28 atoms, 18 k-points, bands at 2 k-points, spin-polarised): 2.9 min on 16 vCPUs (AMD EPYC).", "HSE06 single point, unfinished (56 atoms, 6 k-points, spin-polarised, cell with vacuum): 20 h on 16 vCPUs (AMD EPYC).", "Together these used 343 vCPU-hours.", "These runs were for 3 cuts of its faces together."]}}